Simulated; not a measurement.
{"formula": "Zn4SeS3", "space_group": "P-43m", "property": "point defect", "of": {"defect": "S on Zn's site"}, "method": {"name": "r²SCAN supercell at one k-point, searched from several starting structures in PBEsol, corrected for its size, and set against HSE06's band edges, with the energies of the states that are stable or nearly so from a larger supercell of 96 atoms", "program": "VASP 6.6.1, with our DFT code for the band edges and the permittivity, and pydefect 0.10.1 for the correction", "known_error": "This sort of defect wasn't checked systematically, but donors' levels deeper than 0.1 eV were 0.4 eV from measured ones on average, and anion vacancies' 0.6 eV; formation energies were 0.5 eV off for Schottky and Frenkel pairs, nearly all in halides, and a like calculation of neutral oxygen vacancies was 0.8 eV off; those tests had no larger supercell."}, "notes": ["The remaining notes are on the crystal's structure and ground state.", "The gap in r²SCAN is typically 20 to 30% too narrow, by our tests."], "caution": "Some of these results are doubtful; see the notes after them.", "values": {"host_band_gap_eV": 3.03, "stable_charges": [2, 1, 0, -1, -2], "transition_levels": [{"charges": "+2/+1", "above_valence_band_eV": 0.12, "below_conduction_band_eV": 2.91}, {"charges": "+1/0", "above_valence_band_eV": 0.7, "below_conduction_band_eV": 2.33}, {"charges": "0/-1", "above_valence_band_eV": 1.78, "below_conduction_band_eV": 1.25}, {"charges": "-1/-2", "above_valence_band_eV": 1.92, "below_conduction_band_eV": 1.11}], "formation_energy_with_fermi_level_at_valence_band_top_eV": {"+3": 2.47, "+2": 1.91, "+1": 2.03, "0": 2.72, "-1": 4.5, "-2": 6.42}, "formation_energy_with_fermi_level_in_mid_gap_eV": 2.72, "growth_for_these_energies": {"favours_the_defect": "most", "chemical_potentials_from_elements_at_0_K_eV": {"S": -0.26, "Zn": -1.7}, "in_equilibrium_with": ["the phases into which the crystal would decompose, in its place", "elemental Se", "solid ZnS from the Materials Project"]}, "opposite_growth": {"chemical_potentials_from_elements_at_0_K_eV": {"S": -1.96, "Zn": 0.0}, "in_equilibrium_with": ["the phases into which the crystal would decompose, in its place", "elemental Zn", "solid ZnSe from the Materials Project"], "adds_to_formation_energy_eV": 3.4}, "unpaired_electrons": {"+2": 0, "+1": 1, "0": 0, "-1": 1, "-2": 0}, "capture_of_a_carrier": {"charge_before": -1, "captures": "hole", "zero_phonon_line_eV": 1.78, "relaxation_energy_eV": 1.22, "mean_phonon_energy_meV": 10, "huang_rhys_factor": 120.9, "classical_barrier_to_nonradiative_capture_eV": 0.06, "emission_peak_if_radiative_eV": null, "emission_width_at_300_K_eV": null}}, "structure": {"cell": {"a": 5.459}, "sites": [["Zn", "4e", 0.2563, 0.2563, 0.2563], ["Se", "1a", 0, 0, 0], ["S", "3c", 0, 0.5, 0.5]], "relaxed_in": "r²SCAN", "starting_structure": "an ordered model of a disordered alloy, made by putting other elements into a structure from the Materials Project or the Crystallography Open Database and relaxing it with the learned potential PET-OMat"}, "ground_state": {"method": "r²SCAN", "program": "our DFT code", "energy_above_hull_meV_per_atom": 8, "magnetic_order": "none"}, "notes_on_the_results": {"notes": ["Charges from +4 to −2 were calculated, in a supercell of 48 atoms whose images lie 9.5 Å apart. There, at one mean-value k-point, away from Γ, VASP relaxed 25 defect structures with PBEsol, and then, with r²SCAN, the best at each charge that the defect held. A relaxation stops, often at its first step in the second functional, once it is predicted to gain under 4 meV more in the first or 8 meV in the second, and that gain is counted. One that runs out of steps may have up to 50 meV left. The size correction (after Kumagai and Oba) uses a static permittivity of 8.8.", "Aligned by the mean electrostatic potential, HSE06's valence-band top lies 0.42 eV below r²SCAN's, and its conduction-band bottom 0.21 eV above r²SCAN's, whose gap is 2.40 eV with the supercell's settings. Unless it is said below, a deep level stays put while those edges move, so its depth changes by that edge's shift.", "With r²SCAN, VASP also relaxed the states that are stable or nearly so in a larger supercell, of 96 atoms whose images lie 13.4 Å apart, and corrected them likewise. That changed their energies by −0.09 eV at +2, −0.06 eV at +1, −0.04 eV at 0, −0.03 eV at −1 and +0.08 eV at −2. The results include those changes, while the structures, the relaxation that follows a capture and any other state's energy are the first cell's. Counting from the valence-band top, the first cell alone gave (+2/+1) at 0.09 eV; (+1/0) at 0.68 eV; (0/−1) at 1.76 eV; (−1/−2) at 1.81 eV. A still larger cell might move (−1/−2) by up to as much again, either way.", "At a charge of +2, it has 3 S at 2.22 to 2.67 Å and 1 Se at 2.33 Å, where Zn had 3 S at 2.34 Å and 1 Se at 2.42 Å. At a charge of +1, with one unpaired electron and 66% of the atoms' spin on two S, it has 2 S at 2.21 to 2.58 Å and 1 Se at 2.32 Å, where Zn had 3 S at 2.34 Å and 1 Se at 2.42 Å, and lies 0.5 Å off the site. At a charge of 0, it has 1 Se at 2.36 Å and 2 S at 2.38 Å, where Zn had 3 S at 2.34 Å and 1 Se at 2.42 Å, and lies 0.8 Å off the site. At a charge of −1, with one unpaired electron and 50% of the atoms' spin on one S, it has 1 S at 2.05 Å and 1 Zn at 2.41 Å, where Zn had 3 S at 2.34 Å and 1 Se at 2.42 Å, and lies 1.4 Å off the site, and one S atom has moved 0.8 Å away from the defect's site. At a charge of −2, it has 1 S at 2.04 Å and 1 Zn at 2.26 Å, where Zn had 3 S at 2.34 Å and 1 Se at 2.42 Å, and lies 1.6 Å off the site, and one S atom has moved 1.0 Å away from the defect's site.", "These energies put the crystal 8 meV per atom above its competing phases of other formulas, which is within the functional's error, so it is taken as level with them, which narrows the chemical potentials' range or fixes them.", "At a charge of −1 the defect can capture a hole from the valence-band top, which frees 1.78 eV. The atoms then move, by 10.8 amu^½ Å in mass-weighted distance, and give 1.22 eV to phonons, so the emission peaks at 0.56 eV. Of that relaxation, 0.10 eV is the correction for the cell's size, mostly for the ions' polarisation beyond it. The motion and its forces are only those within the cell. By the forces that set off that motion, the phonons' mean energy is 10 meV, and so the Huang–Rhys factor is 121. That makes the band 0.26 eV wide at half its height in the cold, and 0.60 eV at 300 K. The two states' parabolas cross 0.06 eV up, which is the classical barrier to capture without light. Any error in HSE06's gap passes into these energies. Stiff modes rule the phonons' mean energy, so the Huang–Rhys factor is a lower bound. By these energies so much of what the capture frees goes to phonons that it would hardly give light, so its peak and width are only for information. In our tests in GaN, this method's emission peaks were 0.15 to 0.9 eV too low.", "That near the valence-band top, and at so high a charge, (+2/+1) may not lie in the gap at all, given the error of the correction for the cell's size.", "At a charge of +3, where it isn't stable, the last carriers may be the band's own, which only so small a cell holds near the defect. The size correction reaches 2.0 eV in the first supercell, so the energy at a charge of +3 is less sure. The level (+2/+1) lies inside r²SCAN's own valence band, and would leave the gap if it moved with that edge to HSE06's. The charge −1 is stable by only 0.07 eV, which is within this method's error, so it may not be stable at all. Only the nearest neighbours are listed, so longer bonds may be left out. HSE06 often makes so wide a gap too narrow, by a few tenths of an eV or, in the widest, by over 2 eV, so levels may lie further from one edge or both than is given, and one just inside the true gap may be missed. The edges' error also passes into the formation energies of charged states, and of those with a shallow or localised carrier."]}, "run_times": {"this_property": ["Our DFT code, r²SCAN single point (8 atoms, 54 k-points): 4 s on 4 vCPUs (AMD EPYC).", "Our DFT code, HSE06 single point with band energies (8 atoms, 54 k-points, bands at 1 k-point): 17 s on 16 vCPUs (AMD EPYC).", "Our DFT code, r²SCAN single point with band energies (8 atoms, 108 k-points, bands at 4 k-points): 7 s on 4 vCPUs (AMD EPYC).", "Our DFT code, r²SCAN DFPT Γ-point phonons, permittivity and Born charges with their ground state (8 atoms, 5×5×5 k-mesh, 5×5×5 k-mesh for the density and further k-points of its own for the field's response): 19 s on 16 vCPUs (AMD EPYC).", "pydefect, finite-size charge corrections, 29 runs: 2 to 3 s each on 4 vCPUs (AMD EPYC), summing to 65 s.", "Its runs, timed or not, include those on the perfect crystal, and any on an element, but not those behind its hull of competing phases."]}}